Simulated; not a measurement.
{"formula": "La3MoO7", "space_group": "Cmcm", "property": "band gap", "method": {"name": "HSE06, without phonons or spin–orbit coupling", "program": "dft", "known_error": "In our one test on a magnet of a 4d or 5d metal HSE06's gap was about 2 eV wider than the measured one, and in 44 magnetic insulators of 3d metals it missed by 0.7 eV on average."}, "notes": ["Those differ slightly, which adds to the error of any difference between the runs, and can by itself fail a check.", "Whether the gap is direct is judged in the zone of the magnetic cell, which is twice as large as the crystal's primitive cell and folds its bands.", "An atomic sphere holds only a third to three quarters of a 4d or 5d ion's spin.", "The remaining notes are on the crystal's structure and ground state.", "The gap in r²SCAN+U may be too narrow, but a U on Mo or W can also open a gap in a crystal that is really a metal.", "r²SCAN+U can choose the wrong magnetic order, or give one to a crystal that really has none.", "A U can give moments to a compound with one d electron that really has none, as it does the metal SrVO₃, and VO₂, whose ions really pair."], "caution": "Some of these results are doubtful; see the notes after them.", "values": {"band_gap_eV": 1.43, "gap_type": "indirect, but nearly direct", "least_direct_gap_eV": 1.45, "sizes_of_the_largest_moments_within_atomic_spheres_μB": {"Mo": 0.53}}, "structure": {"cell": {"a": 7.719, "b": 10.992, "c": 7.814}, "sites": [["La", "4a", 0, 0, 0], ["La", "8g", 0.2332, 0.2674, 0.25], ["Mo", "4b", 0, 0.5, 0], ["O", "4c", 0, 0.133, 0.25], ["O", "4c", 0, 0.4411, 0.25], ["O", "4c", 0, 0.871, 0.25], ["O", "16h", 0.189, 0.3812, 0.527]], "relaxed_in": "r²SCAN+U (U = 2.7 eV on Mo)", "starting_structure": "a calculated one from the Alexandria database"}, "ground_state": {"method": "r²SCAN+U", "program": "dft", "energy_above_hull_meV_per_atom": 19, "band_gap_eV": 1.18, "magnetic_order": "antiferromagnetic"}, "notes_on_the_results": {"notes": ["HSE06 can hold up moments and open a false gap in a compound of a 4d or 5d metal that is really a metal, as many ruthenates and molybdates are.", "The remaining notes are on the crystal's structure and ground state.", "The crystal lies 19 meV per atom above another structure of this formula, one from the Materials Project in space group P2_12_12_1."]}, "run_times": {"this_property": ["HSE06 single point with band energies (44 atoms, 18 k-points, bands at 7 k-points, spin-polarised): 73 s on 32 vCPUs (AMD EPYC).", "PBEsol+U single point, 2 runs (44 atoms, 4 k-points, spin-polarised): 20 to 21 s each on 4 vCPUs (AMD EPYC).", "PBEsol+U search for the lowest filling of the orbitals (44 atoms, 4 k-points, spin-polarised, light settings): 5.5 min on 4 vCPUs (AMD EPYC).", "HSE06 single point with band energies (44 atoms, 18 k-points, bands at 7 k-points, spin-polarised): 17 min on 32 vCPUs (AMD EPYC).", "Together these used 10 vCPU-hours."]}}